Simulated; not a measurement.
{"material": "amorphous Hf₀.₆Al₀.₄O₁.₈ on Ge", "family": "amorphous insulators on silicon, germanium and other cubic channels", "design": {"channel": "Ge", "host": "Hf", "guest": "Al", "share": 0.4, "nitrogen": 0}, "what": "band alignment of amorphous Hf₀.₆Al₀.₄O₁.₈ and Ge(001), as the mean of 10 stacks", "method": "A stack is periodic, with two abrupt interfaces on Ge(001), and has no native oxide, interlayer, hydrogen or fixed charge. The insulator has just enough extra anions to take the electrons of the faces' cut bonds. The insulator was melted and quenched between the faces by the learned potential PET-MAD, with every mass set to 25 u, under restraints that keep the channel whole, its back bonds free of anions, the anions apart and the film unpolarised. Then r²SCAN relaxed it for up to about eight steps at one k-point, with the channel's inner planes held, and lined up the two sides by the potentials at their atoms. The insulator's edges are medians over 6 cells of the glass alone, which PET-MAD quenched and r²SCAN relaxed. They are from PBE0 with 1/ε∞ of exact exchange, in one snapshot of PET-MAD's zero-point and 300 K vibrations. The channel's edges are HSE06's at r²SCAN's lattice, with the valence edge raised as spin–orbit coupling raises r²SCAN's. The code is our DFT code, but for the channel's lattice and spin–orbit shift and the glass's ε∞, which are VASP's. The optical permittivity is from r²SCAN in VASP.", "check_against_measurements": {"summary": "This method failed its check, against internal photoemission from one group on 12 channels and photoemission from seven groups on silicon. Between channels, a change in the insulator's conduction edge over the channel's valence edge was 0.68 eV off (root mean square), where 0.5 was allowed and predicting no change gives 0.70. A change of insulator was 0.69 eV off for electrons, against 0.64, and 0.87 for holes, against 0.92. Without silica, both were about twice as far off as predicting no change. Against internal photoemission, the conduction edges of insulators other than silica lay 0.5 eV too low on silicon, on average, and 0.5 eV too high on germanium. Barriers for holes were 0.7 eV too high on average, and Al₂O₃'s and HfO₂'s on silicon 0.9 to 2.3 eV too high. Nine of the alloy channels weren't compared, SiGe among them. The channel's gap, which the barrier for electrons subtracts, is unchecked, as are the density, the permittivity and the bonds.", "properties": {}}, "caveats": ["The potential feels no long-range field, and it sets where the ions near the interface end up, and so the interface's dipole. Melting eight pairs again in r²SCAN moved their mean barriers by up to 0.7 eV, and the standard errors leave that out.", "A stack has a gap if r²SCAN gives it over 0.3 eV at its one k-point. The others are averaged in, and the mean is unsound if they are the majority.", "By our own rule, a cell is partly crystallised if its cations' strongest Bragg peak is over half a perfect crystal's. Glassy ones have 0.15 to 0.4 of it, and some lie between.", "The hybrid's gaps of these glasses can miss those of real films by about 2 eV either way. Silica's is 9.9 eV against a measured 8.9 (Afanas'ev and Stesmans, 2000)."], "against_photoemission": "This very pair wasn't compared. In the check's HfO₂ on Ge, the insulator's conduction edge over the channel's valence edge is 0.52 eV above one group's measured value, and the barrier for holes is within 0.1 eV of what follows from that group's gap of the insulator. This design may miss by another amount.", "percent_of_stacks_with_a_gap": 100.0, "channel_gap_ev": 0.618, "values": {"electron_barrier_ev": 2.823, "hole_barrier_ev": 3.141, "insulator_gap_ev": 6.582, "density_g_cm3": 6.799, "optical_permittivity": 3.499}, "standard_errors_of_sampling": {"electron_barrier_ev": 0.116, "hole_barrier_ev": 0.112, "insulator_gap_ev": 0.091, "density_g_cm3": 0.069, "optical_permittivity": 0.038}, "standard_deviation_between_stacks_ev": 0.301, "with_the_glass_edges_from": {"r2scan": {"electron_barrier_ev": 2.098, "hole_barrier_ev": 1.933}, "hse06": {"electron_barrier_ev": 2.445, "hole_barrier_ev": 2.679}, "dielectric_dependent_pbe0_at_rest": {"electron_barrier_ev": 2.931, "hole_barrier_ev": 3.306}}, "partly_crystallised_but_counted_with_the_rest": {"stacks": "0 of 10", "cells_of_the_glass": "0 of 6"}, "definitions": "The barrier for holes is the channel's valence edge less the insulator's, and that for electrons is the insulator's conduction edge less the channel's. By our own rule, the glass's valence edge passes over one filled level for every 20 anions, which in oxides usually puts it 0.2 to 0.7 eV under the highest, and with nitrogen can put it further. Its conduction edge passes over up to as many empty levels that are spread over fewer than ten atoms.", "run_times": ["r²SCAN and HSE06 on the channel's crystal in our DFT code (8 atoms): 44 s on 16 vCPUs (Intel Xeon).", "melt, quench and vibrations of the glass with PET-MAD, 6 runs (112 atoms): 1,629 to 2,533 s each on 4 vCPUs (AMD EPYC).", "r²SCAN relaxation of the glass in our DFT code, 6 runs (112 atoms): 223 to 724 s each on 16 vCPUs (AMD EPYC, Intel Xeon).", "levels of the glass in our DFT code, once with HSE06 and twice with dielectric-dependent PBE0, 6 runs (112 atoms): 414 to 774 s each on 16 vCPUs (AMD EPYC, Intel Xeon).", "melt and quench of the insulator on the channel with PET-MAD, 10 runs (230 atoms): 593 to 1,357 s each on 16 vCPUs (AMD EPYC, Intel Xeon).", "r²SCAN relaxation of the stack in our DFT code, 10 runs (230 atoms): 301 to 715 s each on 16 vCPUs (AMD EPYC, Intel Xeon)."]}